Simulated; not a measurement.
{"formula": "Y4Mo4O11", "space_group": "Pbam", "property": "relaxed structure and formation energy", "method": {"name": "r²SCAN+U (U = 2.7 eV on Mo)", "program": "our DFT code", "known_error": "On oxides and halides with a U in our tests, it missed measured formation enthalpies by 0.03 eV per atom and volumes by 1% on average. Its competing phases and elements may have used any of our builds. Put on one zero, their energies agreed within 0.13 meV per atom in nine of ten, but about one magnetic run in fifty ended in another state."}, "notes": ["A learned potential took the relaxation's first steps, and DFT finished it. No distortion of lower symmetry was looked for, except any that an order of spins or orbitals brings, so the crystal may be unstable against one.", "The hull is built from a list of measured and predicted phases of these elements, in the same method. Most of those were relaxed by a learned potential and then loosely by DFT, which in a few left the potential's cell as it was.", "The energies of the metals with a U, and of O₂, F₂ and Cl₂, each have a shift that is fitted to measured formation enthalpies.", "A label such as Y1 counts that element's sites, in the structure's order.", "The formation energy is relative to hcp Y (ferromagnetic in r²SCAN, unlike the real metal; the moments lower that metal by about 40 meV per Y atom), Mo's fitted energy and O₂'s fitted energy.", "Our list of phases has no other structure of this formula, so none was compared.", "In r²SCAN+U, our DFT code puts Mo₂O₃, of which our lists have no measured sample, 0.2 eV per Mo below a mixture of Mo and MoO₂, with the metal at its fitted energy. VASP, whose U acts on other orbitals, puts it 0.1 eV above. So the energy of a reaction in which trivalent Mo changes its valence is unsure by a few tenths of an eV per Mo, which can bear on the energy above the hull.", "The gap in r²SCAN+U may be too narrow, but a U on Mo or W can also open a gap in a crystal that is really a metal.", "r²SCAN+U can choose the wrong magnetic order, or give one to a crystal that really has none."], "caution": "Some of these results are doubtful; see the notes after them.", "values": {"formation_energy_eV_per_atom": -2.841, "energy_above_hull_meV_per_atom": 107, "band_gap_eV": 1.47, "gap_is_direct": false, "least_direct_gap_eV": 1.76, "density_g_per_cm3": 6.08, "volume_Å3_per_atom": 13.16, "magnetic_order": "antiferromagnetic", "kind_of_order_is_decided_in_this_method": true, "net_moment_μB_per_formula_unit": 0.0, "dimensions_of_bonding": 3, "is_polar": false, "nearest_neighbours_Å": {"Mo–O": 2.02, "Y–O": 2.24}, "neighbours": {"Y1 and Y2": "7 O at 2.26 to 2.44 Å", "Y3 and Y4": "7 O (5 at 2.24 to 2.29 and 2 at 2.63 to 2.70 Å)", "Mo1 and Mo2": "4 O at 2.06 to 2.12 Å and 7 Mo at 2.90 to 3.16 Å", "Mo3": "5 O (1 at 2.02, 3 at 2.10 and 1 at 2.11 Å) and 6 Mo at 2.86 to 2.98 Å [MoO₅ square pyramid]", "O1 and O6": "4 Y at 2.24 to 2.31 Å", "O2, O3, O4 and O5": "3 Mo at 2.06 to 2.11 Å and 1 Y at 2.28 to 2.34 Å", "O7": "2 Mo at 2.12 Å (86° apart) and 3 Y (1 at 2.44, 1 at 2.63 and 1 at 2.70 Å)", "O8": "1 Mo at 2.02 Å and 3 Y (1 at 2.26, 1 at 2.35 and 1 at 2.43 Å)"}, "shortest_distances_of_other_pairs_Å": {"Y–Mo": 3.16, "Y–Y": 3.4}, "lowest_mixture_of_other_formulas": [{"formula": "YMoO3", "space_group": "Pnma", "share_of_atoms": 0.877, "formation_energy_eV_per_atom": -2.965, "structure_is_from": "the Materials Project"}, {"formula": "Y2O3", "space_group": "Ia-3", "share_of_atoms": 0.088, "formation_energy_eV_per_atom": -3.96, "structure_is_from": "the Materials Project"}, {"formula": "Mo", "share_of_atoms": 0.035}], "energy_above_that_mixture_meV_per_atom": 107}, "measured": ["Measured at an unlisted temperature: a = 10.662 Å, b = 15.817 Å and c = 5.652 Å (Gall et al., Inorganic Chemistry, 2002; COD 4318008). The relaxed volume is 5.0% larger. In the measured cell, the relaxed fractional coordinates put every atom within 0.17 Å of its measured place.", "Measured: volume 12.54 Å³/atom (293 K, diffraction)."], "structure": {"cell": {"a": 10.779, "b": 16.025, "c": 5.792}, "sites": [["Y", "4g", 0.0804, 0.0977, 0], ["Y", "4g", 0.1785, 0.7752, 0], ["Y", "4h", 0.1015, 0.2356, 0.5], ["Y", "4h", 0.1112, 0.9207, 0.5], ["Mo", "4g", 0.0995, 0.4276, 0], ["Mo", "4h", 0.0946, 0.4329, 0.5], ["Mo", "8i", 0.1374, 0.5879, 0.2528], ["O", "4e", 0, 0, 0.2524], ["O", "4g", 0.0469, 0.6589, 0], ["O", "4g", 0.2364, 0.5205, 0], ["O", "4h", 0.0407, 0.6579, 0.5], ["O", "4h", 0.2377, 0.5198, 0.5], ["O", "8i", 0.0349, 0.8269, 0.251], ["O", "8i", 0.1946, 0.3593, 0.2585], ["O", "8i", 0.2271, 0.1748, 0.2375]], "relaxed_in": "r²SCAN+U (U = 2.7 eV on Mo)", "before_relaxation": {"source": "a measured one from the Crystallography Open Database", "space_group": "Pbam", "cell": {"a": 10.662, "b": 15.817, "c": 5.652}, "sites": [["Y", "4g", 0.0784, 0.0988, 0], ["Y", "4g", 0.1852, 0.7762, 0], ["Y", "4h", 0.0969, 0.2375, 0.5], ["Y", "4h", 0.118, 0.9227, 0.5], ["Mo", "4g", 0.0919, 0.432, 0], ["Mo", "4h", 0.0832, 0.4399, 0.5], ["Mo", "8i", 0.1337, 0.5846, 0.2279], ["O", "4e", 0, 0, 0.2536], ["O", "4g", 0.0406, 0.6642, 0], ["O", "4g", 0.2435, 0.5139, 0], ["O", "4h", 0.0487, 0.6525, 0.5], ["O", "4h", 0.2292, 0.5242, 0.5], ["O", "8i", 0.0411, 0.8267, 0.253], ["O", "8i", 0.1861, 0.3635, 0.2601], ["O", "8i", 0.2251, 0.174, 0.2364]]}}, "notes_on_the_results": {"notes": ["Through its 7 O, each Y shares a face with 0 to 1 Mo, edges with 6 to 7 Y and 0 to 3 Mo, and corners with 2 Y and 1 to 6 Mo. Through its 4 O, Mo1 shares an edge with 1 Y, and corners with 6 Y and 6 Mo (Mo–O–Mo 86 to 90°). Through its 4 O, Mo2 shares faces with 2 Y, and corners with 2 Y and 6 Mo (Mo–O–Mo 86 to 88°). Through its 5 O, Mo3 shares edges with 2 Y and 2 Mo, and corners with 3 Y and 4 Mo (Mo–O–Mo 88 to 90°).", "The relaxed crystal is itself among the listed phases, one from the Materials Project, and the Materials Project or the COD lists a sample in its space group.", "The lowest calculated mixture of competing phases rests on the fitted energy of Mo, with which that metal's compounds are usually off by 0.1 eV for each of its atoms, and seldom by over 0.3. Alloys and other metal-rich compounds of Mo are left out in r²SCAN+U, and one of them might lower the mixture.", "In its magnetic order, a distortion shifts atoms by up to 0.03 Å, which is averaged out in the structure that is given. Before that averaging, Mo3 has 5 O at 2.02 to 2.13 Å.", "Occupations of the d shells' natural orbitals, out of 1 for each spin, with U = 2.7 eV on Mo: Mo1, majority 0.92, 0.89, 0.87, 0.46, 0.38 and minority 0.30 × 2, 0.21, 0.14 × 2; Mo2, majority 0.90, 0.86 × 2, 0.46, 0.39 and minority 0.32, 0.31, 0.27, 0.17, 0.16; Mo3, majority 0.94, 0.93, 0.75, 0.41, 0.32 and minority 0.34, 0.28, 0.24, 0.18, 0.16.", "The electrons with a U may settle in several states, and this is the lowest that a search found in this cell.", "The band gap is indirect, from the zone-boundary point k = (0.5, 0, 0) to the zone-boundary point k = (0.5, 0, 0.5). The least direct gap lies at a point near k = (0.38, 0, 0.14). Here k is in the reciprocal axes of the conventional cell.", "A U works against bonds between atoms of Mo or W, and favours moments in their place. In our tests the U stretched the Mo–Mo pairs of four halides 0.6 to 0.7 Å beyond their measured lengths, which r²SCAN alone missed by 0.2 to 0.3. It stretched two other crystals' by 0.2, and left several as they were. In this crystal, atoms of Mo or W have moments, and their polyhedra share edges or faces. Not all such neighbours really bond. But if these do, their moments, their couplings and the gap may be false, and a form with shorter bonds may be more stable. An oxide may also seem much more stable than it is: of 36 with such moments, the U lowered the energy above the hull in 28, and by over 100 meV per atom in 11."]}, "run_times": {"relaxation_and_ground_state": ["The learned potential PET-MAD, first guess at the structure, which DFT may not use (76 atoms): 20 s on 4 vCPUs (AMD EPYC).", "Our DFT code, r²SCAN+U single point, 127 runs: from 25 s (76 atoms, 6 k-points, spin-polarised, light settings) to 8.7 min (76 atoms, 24 k-points, spin-polarised, light settings) on 16 vCPUs (AMD EPYC), summing to 5.2 h.", "Our DFT code, r²SCAN+U relaxation, 15 runs: from 79 s (76 atoms, 30 k-points, 7 steps) to 15 min (152 atoms, 12 k-points, spin-polarised, 10 steps) on 16 vCPUs (AMD EPYC), summing to 85 min.", "Our DFT code, r²SCAN+U single point, 11 runs (76 atoms, spin-polarised): from 2.1 min to 27 min (both of those: 12 k-points) on 16 vCPUs (AMD EPYC), summing to 83 min.", "Our DFT code, r²SCAN+U single point, 10 runs (spin-polarised): from 4.3 min (76 atoms, 12 k-points) to 33 min (76 atoms, 36 k-points, light settings) on 32 vCPUs, summing to 3.0 h.", "Our DFT code, r²SCAN+U relaxation, with its SCF unconverged (76 atoms, 30 k-points, spin-polarised): 28 min on 16 vCPUs (AMD EPYC).", "Our DFT code, r²SCAN+U relaxation (76 atoms, 30 k-points, spin-polarised, 11 steps): 2.1 h on 32 vCPUs (AMD EPYC).", "Our DFT code, r²SCAN+U single point, with its SCF unconverged, 8 runs (76 atoms, spin-polarised): from 14 min (12 k-points) to 25 min (36 k-points, light settings) on 16 vCPUs (AMD EPYC), summing to 2.7 h.", "Our DFT code, r²SCAN+U search for the lowest filling of the orbitals, 6 runs (76 atoms, 4 k-points, spin-polarised, light settings): 37 s to 46 min each on 16 vCPUs (AMD EPYC), summing to 83 min.", "Our DFT code, r²SCAN+U relaxation, 4 runs (76 atoms, spin-polarised): from 2.9 min (40 k-points, 7 steps) to 13 min (40 k-points, 9 steps) on 16 vCPUs (AMD EPYC), summing to 30 min.", "Our DFT code, r²SCAN+U single point, 10 runs (76 atoms, spin-polarised): from 30 s (12 k-points) to 8.5 min (48 k-points) on 16 vCPUs (AMD EPYC), summing to 18 min.", "Our DFT code, r²SCAN+U single point with band energies, 3 runs (76 atoms, 40 k-points, spin-polarised): from 3.8 min (bands at 20 k-points) to 5.3 min (bands at 49 k-points) on 16 vCPUs (AMD EPYC), summing to 14 min.", "Together these used 379 vCPU-hours."]}}